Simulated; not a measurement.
{"material": "amorphous C₇₅H₂₅ at 1.807 g/cm³", "nominal_atomic_percent": {"C": 75.0, "H": 25.0}, "how_its_cells_were_made": "Learned potentials (NEPs) cooled 6 melts of about 120 atoms (starting temperature 4000 K) at 35 to 140 K/ps, at the stated density. Of several coolings of each, the amorphous one of lowest energy was annealed by the learned potential PET-MAD. The amorphous ones were 6 from NEP89. VASP, in r²SCAN+rVV10 without spin, then relaxed each glass's atoms at 0 K. Springs hindered gas molecules from forming while it was hot. The density is an input. So fast a quench leaves far more dangling bonds than a real film has, and the composition may really crystallise or unmix.", "cell": "Number 4 of 6. One cell's values scatter about the glass's.", "atoms_in_the_cell": {"C": 90, "H": 30}, "structure": {"method": "A learned potential's quench, last relaxed in r²SCAN+rVV10 by our DFT code.", "cubic_cell_side_angstrom": 10.07, "positions_angstrom": {"C": [[8.18, 5.65, 3.38], [2.92, 1.54, 0.51], [2.19, 7.79, 4.02], [0.07, 5.74, 4.85], [9.43, 4.19, 1.7], [6.02, 5.95, 7.12], [8.47, 6.68, 0.04], [0.69, 2.17, 0.45], [8.54, 9.82, 6.81], [7.72, 5.66, 0.94], [6.13, 2.02, 3.38], [4.45, 1.59, 5.49], [7.12, 6.59, 3.54], [3.27, 2.24, 5.87], [2.82, 4.41, 3.01], [7.99, 1.91, 7.93], [4.01, 0.96, 9.96], [2.27, 6.41, 4.08], [4.21, 5.76, 8.58], [2.05, 1.67, 5.42], [3.34, 9.88, 4.34], [7.77, 0.92, 6.92], [7.89, 8.59, 1.88], [5.62, 8.42, 2.71], [3.38, 4.86, 9.48], [9.56, 2.53, 9.9], [9.61, 9.59, 7.6], [5.46, 0.75, 3.44], [3.33, 7.01, 8.52], [6.64, 0.88, 6.14], [5.43, 6.32, 9.27], [9.86, 0.59, 4.23], [2.52, 10.06, 8.26], [0.97, 8.54, 3.9], [10.0, 8.05, 3.14], [8.43, 8.19, 0.51], [4.21, 6.25, 1.27], [4.84, 5.26, 7.33], [7.15, 9.97, 1.81], [0.75, 7.6, 6.58], [2.12, 0.39, 4.83], [4.41, 7.87, 3.12], [5.38, 6.44, 0.6], [7.46, 8.53, 9.46], [8.9, 0.11, 3.34], [3.37, 8.55, 3.82], [1.66, 1.34, 9.96], [6.75, 5.87, 5.88], [8.78, 7.2, 7.73], [6.57, 6.48, 1.37], [7.54, 4.16, 0.3], [4.14, 6.51, 2.68], [3.3, 5.72, 3.41], [7.37, 2.14, 2.93], [0.6, 3.77, 2.27], [6.92, 2.95, 8.08], [9.79, 1.82, 4.91], [8.91, 6.35, 6.7], [1.42, 4.47, 3.17], [5.95, 9.77, 2.68], [8.08, 0.94, 2.4], [0.81, 2.32, 5.55], [4.7, 3.89, 6.94], [4.45, 0.65, 4.43], [7.73, 7.18, 8.76], [0.01, 0.61, 8.39], [8.57, 5.26, 2.12], [3.47, 3.41, 2.26], [6.37, 6.55, 4.76], [8.83, 5.07, 4.64], [9.18, 1.72, 8.72], [2.67, 2.51, 1.59], [8.1, 5.29, 5.99], [0.05, 6.61, 5.97], [8.94, 8.88, 2.87], [1.39, 0.57, 8.85], [3.79, 0.2, 8.8], [6.79, 3.84, 9.12], [3.44, 3.46, 6.51], [10.02, 8.11, 7.74], [6.8, 7.54, 2.37], [1.27, 2.78, 1.55], [6.45, 6.52, 8.38], [5.79, 2.94, 7.08], [0.93, 9.85, 4.38], [2.65, 7.1, 9.66], [8.9, 3.59, 0.52], [5.65, 1.84, 6.21], [1.14, 5.55, 4.06], [2.97, 5.9, 0.47]], "H": [[3.93, 4.02, 9.89], [6.84, 0.17, 0.8], [5.02, 1.12, 0.25], [4.54, 3.44, 2.13], [7.89, 3.08, 2.97], [6.43, 8.54, 9.82], [0.0, 7.09, 2.66], [5.48, 7.16, 4.86], [6.92, 3.71, 1.1], [9.47, 6.29, 9.89], [7.63, 9.44, 8.9], [3.44, 7.72, 7.72], [8.09, 4.36, 6.56], [8.78, 1.26, 1.63], [8.83, 2.3, 4.97], [2.43, 9.52, 7.33], [5.64, 2.87, 3.85], [2.62, 4.17, 6.56], [2.07, 7.94, 10.01], [2.5, 4.49, 8.95], [6.51, 0.01, 5.5], [9.41, 8.65, 0.37], [2.14, 5.6, 1.1], [1.68, 8.04, 6.28], [0.52, 7.99, 8.67], [4.65, 9.84, 8.29], [5.8, 4.26, 9.16], [8.99, 4.01, 4.45], [0.74, 3.25, 6.11], [8.17, 9.04, 6.16]]}}, "density": {"method": "It's an input.", "g_per_cm3": 1.81}, "pressure": {"method": "The static pressure at that density, in r²SCAN+rVV10 by our DFT code.", "known_error": "It was within 1.5 GPa of VASP's in 19 films. It depends on the quench, and isn't a prediction of a deposited film's stress.", "gpa": 4.2}, "thermal_conductivity": {"method": "Calculated by the harmonic theory of Allen and Feldman, in r²SCAN+rVV10 without spin, by our plane-wave PAW DFT code. That relaxed the cell's atoms again at its volume, to 0.003 eV/Å, and found its force constants by perturbation theory, at 500 eV and the k-point (¼, ¼, ¼). They were interpolated to 4×4×4 wavevectors. The long-ranged forces of the Born charges are left out in this cell, where the filled and empty levels at that k-point, which may be a defect's, lie within 0.5 eV, and the levels there are smeared by 0.05 eV. A mode's diffusivity sums its couplings to the others by the heat flux, and we gave that sum's delta function a Gaussian's standard deviation of 2.7 meV, which is four spacings of the lower half of the modes. The modes have Bose–Einstein statistics, and the structure is frozen at every temperature. Anharmonicity, the long free paths of sound waves, any electrons' heat and a film's interfaces are left out.", "known_error": "It failed its check, and can read far too low. For 17 films of silicon nitride, silicon and carbon at room temperature, it gave a median 0.7 of the measured value, and 0.4 to 1.0 for eight in ten. It told them apart no better than one constant does. Hydrogenated silicon came out at a third of the measured value, and a bulk diamond-like carbon at under a tenth. Three carbon films read 0.8 to 1.5 at room temperature, and 0.4 to 0.9 at 100 K.", "at_300_k_w_per_m_k": 1.01, "along_x_y_and_z_at_300_k_w_per_m_k": [1.09, 0.876, 1.06], "by_temperature_w_per_m_k": {"100 K": 0.327, "150 K": 0.521, "200 K": 0.704, "250 K": 0.866, "300 K": 1.01, "400 K": 1.22, "500 K": 1.38, "600 K": 1.48}}, "run_times": ["r²SCAN+rVV10 relaxation, perturbation theory and Allen–Feldman sums in our DFT code (120 atoms): 507 s on 16 vCPUs (AMD EPYC)."]}